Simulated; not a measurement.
{"formula": "Mg8NiSn2", "space_group": "Immm", "property": "electric field gradients and quadrupole couplings", "method": {"name": "r²SCAN", "program": "our DFT code", "known_error": "In our tests on 74 crystals, 83 quadrupole couplings of various elements lay typically 10% from the measured ones, and within 25% four times in five, though small ones can be far off."}, "notes": ["The gradients are for atoms at rest. Vzz is the tensor's principal value of largest size. A coupling is the size of eQVzz/h, for the isotope's tabulated quadrupole moment Q (Stone, IAEA, INDC(NDS)-0833, 2021). A site's number counts its element's sites in the structure's order.", "Spin–orbit coupling is left out, which can move the gradients at and beside Sn. In our tests it moved some heavy elements' by next to nothing, and Bi's in Bi₂Se₃ by over half.", "The gradient at Ni is less sure than the known error says. In our repeats of gradients over 0.3 × 10²¹ V/m² that passed our other checks, our DFT code's and VASP's sizes differed by over a quarter at 17 of 48 sites of Ni and 12 of 44 of Ir, against 4% of all others."], "caution": "Some of these results are doubtful; see the notes after them.", "values": {"sites": {"Mg1": {"Vzz_1e21_V_per_m2": -1.4, "asymmetry": 0.15, "Vzz_axis": "along a", "isotope": "25Mg", "quadrupole_coupling_size_MHz": 6.76, "highest_NQR_line_MHz": 2.02}, "Mg2": {"Vzz_1e21_V_per_m2": 0.61, "asymmetry": 0.44, "Vzz_axis": "along b (towards a neighbouring Sn)", "isotope": "25Mg", "quadrupole_coupling_size_MHz": 2.92, "highest_NQR_line_MHz": 0.845}, "Mg3": {"Vzz_1e21_V_per_m2": -1.44, "asymmetry": 0.89, "Vzz_axis": "towards a neighbouring Ni", "isotope": "25Mg", "quadrupole_coupling_size_MHz": 6.94, "highest_NQR_line_MHz": 1.87}, "Ni": {"Vzz_1e21_V_per_m2": -1.73, "asymmetry": 0.93, "isotope": "61Ni", "quadrupole_coupling_size_MHz": 6.78, "highest_NQR_line_MHz": 3.85}, "Sn": {"Vzz_1e21_V_per_m2": null}}}, "structure": {"cell": {"a": 4.852, "b": 6.641, "c": 14.406}, "sites": [["Mg", "4g", 0, 0.2238, 0], ["Mg", "4i", 0, 0, 0.1833], ["Mg", "8l", 0, 0.2477, 0.3711], ["Ni", "2b", 0, 0.5, 0.5], ["Sn", "4j", 0.5, 0, 0.3204]], "relaxed_in": "r²SCAN", "starting_structure": "a calculated one from the Alexandria database"}, "ground_state": {"method": "r²SCAN", "program": "our DFT code", "energy_above_hull_meV_per_atom": 71, "magnetic_order": "none"}, "notes_on_the_results": {"notes": ["In 10²¹ V/m², Vzz comes out as +1.37 (asymmetry 0.06) at Sn. That isn't given as a value, since it changes much with the k-points.", "At Ni, a coarser mesh of k-points may change the gradient by up to a quarter, or by 0.04 × 10²¹ V/m² where it is small.", "Where the asymmetry is near 1, Vzz's sign and axis say little.", "The remaining notes are on the crystal's structure and ground state.", "The crystal's relaxation began in space group C2/m with 11 atoms in the primitive cell, and ended within 0.03 Å of the higher symmetry of space group Immm."]}, "run_times": {"this_property": ["Our DFT code, r²SCAN single point with electric field gradients, 2 runs (11 atoms): 16 s (384 k-points) and 24 s (960 k-points) on 16 vCPUs (AMD EPYC)."]}}